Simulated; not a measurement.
{"material": "amorphous Bi₅₃Pb₃₃Ta₁₄ oxide", "nominal_atomic_percent": {"Bi": 21.41, "O": 59.6, "Pb": 13.33, "Ta": 5.66}, "how_its_cells_were_made": "The learned potential PET-MAD-S 1.6 cooled 6 melts of about 102 atoms (starting temperature 4000 to 4500 K) at 89 to 99 K/ps, with its pressure corrected to DFT's, to 45% of their starting temperature, and then to 300 K in a few ps. VASP, in r²SCAN+rVV10 without spin, then relaxed each glass's atoms and volume at 0 K. Springs kept the hot anions from pairing. So fast a quench leaves more disorder than a real glass has, and the composition may really crystallise or unmix.", "cell": "Number 4 of 6. One cell's values scatter about the glass's.", "atoms_in_the_cell": {"Bi": 22, "O": 61, "Pb": 13, "Ta": 6}, "structure": {"method": "A learned potential's quench, last relaxed in r²SCAN+rVV10 by our DFT code.", "cubic_cell_side_angstrom": 12.539, "positions_angstrom": {"Bi": [[3.42, 0.55, 9.59], [2.93, 4.58, 9.73], [9.52, 10.29, 3.23], [4.23, 2.29, 12.52], [1.15, 12.17, 6.34], [9.56, 9.21, 8.55], [11.39, 5.2, 9.68], [12.31, 1.88, 8.53], [0.32, 11.63, 11.01], [8.87, 0.77, 7.61], [6.33, 2.58, 9.41], [12.5, 11.38, 2.1], [0.7, 8.32, 8.28], [10.95, 9.02, 12.11], [7.07, 4.14, 6.0], [7.11, 0.54, 2.59], [1.92, 4.81, 2.93], [9.87, 2.27, 11.32], [3.41, 8.14, 10.34], [3.75, 2.77, 6.38], [3.95, 6.43, 6.45], [7.43, 4.05, 0.76]], "O": [[2.78, 6.13, 11.21], [3.48, 11.39, 5.99], [4.06, 8.66, 6.11], [2.26, 9.82, 8.03], [5.33, 7.32, 10.76], [2.35, 10.79, 11.08], [11.62, 3.37, 10.83], [4.91, 9.04, 8.83], [7.54, 2.64, 7.33], [9.28, 9.43, 10.98], [8.42, 1.51, 1.17], [9.44, 12.33, 2.75], [3.61, 3.96, 4.41], [7.57, 8.42, 8.95], [7.03, 5.68, 9.39], [4.39, 2.15, 8.51], [9.76, 2.66, 3.62], [3.78, 11.01, 1.55], [8.81, 11.13, 8.37], [11.72, 6.36, 7.38], [12.03, 9.24, 6.9], [1.1, 2.92, 2.94], [7.25, 6.09, 0.17], [6.07, 2.84, 4.65], [6.11, 10.41, 6.87], [9.21, 9.8, 1.25], [1.18, 9.48, 1.37], [1.72, 6.89, 6.9], [1.24, 12.0, 0.52], [2.65, 3.03, 11.21], [1.66, 1.44, 5.32], [10.72, 2.76, 0.78], [5.29, 1.33, 10.91], [0.89, 5.09, 9.11], [5.57, 3.93, 12.19], [6.14, 6.94, 6.96], [12.3, 9.67, 10.48], [1.87, 0.7, 8.02], [11.9, 0.92, 2.48], [12.13, 3.56, 7.27], [3.54, 8.7, 12.46], [2.43, 4.25, 7.11], [8.59, 3.92, 11.37], [4.54, 11.73, 8.48], [11.82, 0.69, 6.89], [10.14, 1.74, 8.99], [7.58, 10.48, 3.78], [0.79, 4.86, 1.02], [1.49, 11.76, 3.56], [5.2, 4.31, 6.9], [7.35, 0.72, 9.09], [3.62, 3.95, 1.82], [9.11, 8.61, 6.47], [5.07, 11.22, 3.8], [4.1, 6.55, 8.55], [0.49, 4.9, 5.06], [11.24, 11.22, 12.43], [11.8, 6.65, 11.09], [5.74, 2.24, 1.97], [6.12, 5.07, 2.75], [6.72, 11.69, 1.11]], "Pb": [[6.63, 10.97, 9.36], [0.99, 6.78, 12.54], [5.91, 9.94, 2.12], [5.64, 12.23, 5.65], [2.56, 1.18, 3.29], [7.0, 8.74, 5.59], [8.49, 6.32, 10.95], [11.0, 7.74, 5.66], [3.11, 10.14, 3.95], [0.54, 2.79, 0.35], [4.95, 6.29, 0.28], [12.13, 2.6, 4.85], [8.68, 11.39, 12.26]], "Ta": [[10.14, 1.61, 2.22], [5.08, 3.64, 3.14], [2.57, 10.26, 0.41], [0.68, 5.16, 6.88], [6.11, 7.2, 8.85], [4.02, 10.05, 7.39]]}}, "density": {"method": "The volume that VASP's r²SCAN+rVV10 gave after the learned potential's quench.", "known_error": "It was 4% from the measured density (root mean square) in 45 oxide glasses and dense films.", "g_per_cm3": 7.88}, "thermal_conductivity": {"method": "Calculated by the harmonic theory of Allen and Feldman, in r²SCAN+rVV10 without spin, by our plane-wave PAW DFT code. That relaxed the cell's atoms again at its volume, to 0.003 eV/Å, and found its force constants by perturbation theory, at 500 eV and Γ. They were interpolated to 4×4×4 wavevectors, with the long-ranged forces of the Born charges. A mode's diffusivity sums its couplings to the others by the heat flux, and we gave that sum's delta function a Gaussian's standard deviation of 0.71 meV, which is four spacings of the lower half of the modes. The modes have Bose–Einstein statistics, and the structure is frozen at every temperature. Anharmonicity, the long free paths of sound waves, any electrons' heat and a film's interfaces are left out.", "known_error": "It usually reads low, and it failed its check on films. For about 55 bulk oxide glasses at room temperature, it gave a median 0.8 of the measured value, and 0.65 to 1.1 for eight in ten. About a quarter of those were measured as diffusivities, which we multiplied by our own heat capacities. For 19 oxide and nitride films the median was 0.8 too, but that range was 0.5 to 1.6, and it predicted the changes between one laboratory's films no better than assuming none. In–Zn and In–Ga–Zn oxides read 0.45 to 0.75, and no oxide of Hf or Zr could be checked. Other temperatures are nearly unchecked, and the cold values can be much lower still, as Si₃N₄'s was at 100 K.", "at_300_k_w_per_m_k": 0.36, "along_x_y_and_z_at_300_k_w_per_m_k": [0.405, 0.317, 0.357], "by_temperature_w_per_m_k": {"100 K": 0.2, "150 K": 0.261, "200 K": 0.306, "250 K": 0.338, "300 K": 0.36, "400 K": 0.386, "500 K": 0.4, "600 K": 0.409}}, "dielectric_response": {"method": "Perturbation theory in r²SCAN+rVV10 by our DFT code, on a shifted 2×2×2 mesh, with the ions' part from the harmonic modes at Γ. One soft mode can dominate that part in a cell.", "known_error": "These weren't themselves checked against measurements. In 356 oxide cells both constants were a median 2% above those of a method in VASP, whose static constant erred by about 25% against measured oxides. That one was 1.6 to 1.8 times too high for five of nine films with much La or Zr, and only 0.4 to 0.6 of the four highest measured constants, those of Nb₂O₅, SrTa₂O₆, LaLuO₃ and a bismuth borate.", "electronic_dielectric_constant": 4.65, "static_dielectric_constant": 20.5, "mean_born_charges_e": {"Bi": 3.73, "O": -2.48, "Pb": 2.85, "Ta": 5.37}}, "run_times": ["r²SCAN+rVV10 relaxation, perturbation theory with a field and Allen–Feldman sums in our DFT code (102 atoms): 1,088 s on 16 vCPUs (AMD EPYC)."]}